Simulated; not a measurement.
{"formula": "C14H20Br2O2", "space_group": "P2_1/c", "property": "band gap", "method": {"name": "HSE06, without phonons or spin–orbit coupling, but for the values that name the coupling", "program": "dft", "known_error": "In our tests on crystals of molecules or rare-gas atoms, HSE06's gap was 2 to 4.6 eV narrower than our G₀W₀'s and 3.8 narrower than one measured band gap, though 0.3 above one edge of absorption."}, "notes": ["HSE06's band edges were sought on its k-mesh, at points where the ground state's bands lie at or near their edges, and where its own levels pointed to a narrower gap. So a place that symmetry doesn't fix is usually taken from those bands, and is only rough.", "Coordinates of k are in the reciprocal axes of the conventional cell."], "values": {"band_gap_eV": 4.26, "gap_type": "indirect", "valence_top_at": "near k = (0.01, 0.06, −0.43)", "conduction_bottom_at": "zone-boundary point k = (0.5, 0, −0.5)", "least_direct_gap_eV": 4.33, "least_direct_gap_at": "near k = (0.03, 0, −0.45)", "band_gap_with_spin_orbit_eV": 4.26}, "structure": {"cell": {"a": 8.304, "b": 12.442, "c": 6.967, "beta": 97.06}, "sites": [["C", "4e", 0.0266, 0.1356, 0.3028], ["C", "4e", 0.1259, 0.1106, 0.1384], ["C", "4e", 0.123, 0.5663, 0.2043], ["C", "4e", 0.2814, 0.1764, 0.1568], ["C", "4e", 0.3478, 0.5456, 0.0251], ["C", "4e", 0.4197, 0.0312, 0.6546], ["C", "4e", 0.4315, 0.5757, 0.8714], ["H", "4e", 0.0096, 0.7203, 0.2032], ["H", "4e", 0.0523, 0.1268, -0.0003], ["H", "4e", 0.1019, 0.1232, 0.4414], ["H", "4e", 0.0904, 0.0192, 0.7002], ["H", "4e", 0.1549, 0.0247, 0.1398], ["H", "4e", 0.2062, 0.582, 0.3359], ["H", "4e", 0.2545, 0.2625, 0.1534], ["H", "4e", 0.3553, 0.1603, 0.0407], ["H", "4e", 0.356, 0.1595, 0.2936], ["H", "4e", 0.3602, 0.0567, 0.7764], ["O", "4e", 0.2024, 0.5921, 0.0384], ["Br", "4e", 0.3397, 0.6813, 0.6953]], "relaxed_in": "r²SCAN+rVV10", "starting_structure": "a measured one from the Crystallography Open Database"}, "ground_state": {"method": "r²SCAN+rVV10", "program": "dft", "energy_above_hull_meV_per_atom": 157, "band_gap_eV": 3.45, "magnetic_order": "none"}, "notes_on_the_results": {"notes": ["Spin–orbit coupling doesn't change the gap in r²SCAN on this structure, and so is taken not to change HSE06's."]}, "run_times": {"this_property": ["HSE06 single point with band energies (76 atoms, 8 k-points, bands at 6 k-points): 24 s on 32 vCPUs (AMD EPYC).", "r²SCAN single point, 2 runs (76 atoms): 10 s (20 k-points) and 23 s (60 k-points) on 16 vCPUs (Intel Xeon).", "r²SCAN single point with band energies, 3 runs (76 atoms, 20 k-points): from 9 s (bands at 37 k-points) to 18 s (bands at 65 k-points) on 16 vCPUs (AMD EPYC), summing to 36 s.", "r²SCAN+SOC single point with band energies (76 atoms, 20 k-points, with a search for the band edges over many further k-points): 52 s on 16 vCPUs (Intel Xeon).", "Together these used 45 vCPU-minutes.", "Of these, the runs added for a study of the band edges with spin–orbit coupling (methods run: r²SCAN, r²SCAN+SOC) used 32 vCPU-minutes.", "A calculation may also rest on runs that weren't added for it."]}}